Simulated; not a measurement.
{"formula": "Ga2CrPuO8", "space_group": "Cmmm", "property": "magnetic ground state among collinear orders", "method": {"name": "r²SCAN+U (U = 1 eV on Cr and 1 eV on Pu)", "program": "dft", "known_error": "On oxides and halides with a U in our tests, it told rightly whether a magnet has a net moment or is an antiferromagnet in 158 of 184, missed measured ordered moments by 0.3 μB on average, and gave an order to 10 of 11 that really have none."}, "notes": ["The moments are spins alone, and a site's is that within a sphere whose radius is about 0.4 of its atom's shortest bond.", "A label such as O1 counts that element's sites, in the structure's order.", "The values with spin–orbit coupling rest on a further run, with no atom moved and the spins started along c. All the others leave it out. A small change in an actinide's spin doesn't show that the coupling matters little.", "The moments on plutonium are the spins alone, without the orbital moment, which opposes the spin and is usually as large or larger. The real moments on plutonium, and their order, may be quite different, or they may vanish.", "In our tests on oxides, the gap in r²SCAN with a U missed measured ones by 0.5 eV on average, and was about as often too wide as too narrow."], "caution": "Some of these results are doubtful; see the notes after them.", "structure": {"cell": {"a": 6.438, "b": 6.553, "c": 6.143}, "sites": [["Ga", "4k", 0, 0, 0.236], ["Cr", "2b", 0.5, 0, 0], ["Pu", "2c", 0.5, 0, 0.5], ["O", "4g", 0.2068, 0, 0], ["O", "4h", 0.1841, 0, 0.5], ["O", "8n", 0, 0.3038, 0.2337]], "relaxed_in": "r²SCAN+U (U = 1 eV on Cr and 1 eV on Pu)", "starting_structure": "a calculated one from the Alexandria database"}, "values": {"magnetic_order": "ferromagnetic", "kind_of_order_is_decided_in_this_method": false, "net_moment_μB_per_formula_unit": 4.0, "magnetisation_T": 0.36, "site_moments_μB": {"Cr": 1.74, "Pu": 2.32, "O1": -0.14, "O2": -0.07, "O3": -0.12}, "with_spin_orbit": {"sizes_of_spin_moments_μB": {"Cr": 1.75, "Pu": 2.14}, "net_spin_moment_μB_per_formula_unit": 3.9}, "without_it_on_the_same_k_points": {"sizes_of_spin_moments_μB": {"Cr": 1.74, "Pu": 2.32}, "net_spin_moment_μB_per_formula_unit": 4.0}, "list_of_orders": [{"order": "parallel spins", "energy_meV_per_magnetic_atom": 0}, {"order": "spins opposed in none of the Cr–Pu pairs at 3.07 Å, half of the Cr–Cr pairs at 4.59 Å and none at 6.55 Å", "energy_meV_per_magnetic_atom": 1.0}, {"order": "spins opposed in none of the Cr–Pu pairs at 3.07 Å, half of the Cr–Cr pairs at 4.59 Å and all at 6.55 Å", "energy_meV_per_magnetic_atom": 1.1}, {"order": "spins opposed in all of the Cr–Pu pairs at 3.07 Å, half of the Cr–Cr pairs at 4.59 Å and all at 6.55 Å", "energy_meV_per_magnetic_atom": 104}, {"order": "Cr opposed to Pu (spins opposed in all of the Cr–Pu pairs at 3.07 Å, none of the Cr–Cr pairs at 4.59 Å and none at 6.55 Å)", "energy_meV_per_magnetic_atom": 109}]}, "ground_state": {"method": "r²SCAN+U", "program": "dft", "energy_above_hull_meV_per_atom": 137}, "notes_on_the_results": {"notes": ["By their coarse meshes of k-points, the list's energies can be several meV off.", "The magnetic order is undecided, since the lowest states are too close to rank with confidence. One of them has opposed spins and no net moment, and the values are for another.", "This is the lowest state found from 17 collinear starts. The list's distances and energies, per Cr or Pu atom, are from rougher runs with fewer k-points, on the structure relaxed from parallel spins. With the full k-points, and relaxed only where that promised a gain, the best other state of short period (spins opposed in none of the Cr–Pu pairs at 3.07 Å, half of Cr–Cr at 4.59 Å and all at 6.55 Å) lies 1.1 meV per Cr or Pu atom higher. An order that turns over less often, as with two layers up and two down, or unevenly, as with one spin in four, lies closer to parallel spins, at +0.9 meV per Cr or Pu atom with the full k-points, but isn't counted as the best other state. The gap depends on the order: in r²SCAN+U and on the same k-points, another state, with opposed spins and no net moment, has a gap that is 0.45 eV wider. The list leaves out further states, from +4.6 up.", "The electrons with a U may settle in several states, and this is the lowest that a search found in this cell."]}}